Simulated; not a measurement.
{"formula": "LaGaO3", "space_group": "R-3c", "property": "point defect", "of": {"defect": "Ni on Ga's site"}, "method": {"name": "r²SCAN supercell at one k-point, searched from several starting structures in PBEsol, relaxed in VASP, given its energies by single points in our DFT code, corrected for its size, and set against HSE06's band edges", "program": "VASP 6.6.1 for the supercells' structures, with our DFT code for their energies, our DFT code for the band edges and the permittivity, and pydefect 0.10.1 for the correction", "known_error": "Twenty-nine levels of Ti to Cu, nearly all in tetrahedral semiconductors, were 0.2 eV from measured ones on average, but both in gaps of over 3.5 eV were 0.8 too high; formation energies were 0.5 eV off for Schottky and Frenkel pairs, nearly all in halides, and a like calculation of neutral oxygen vacancies was 0.8 eV off. All those tests but the oxygen vacancies' had VASP's energies for the supercells, and not our DFT code's. The cells weren't relaxed again in our DFT code, which would usually change the energies only slightly. A capture's relaxation and emission peak are more sensitive to that."}, "notes": ["Charges from +3 to −3 were calculated, in a supercell of 60 atoms whose images lie 9.5 Å apart. There, at one mean-value k-point, away from Γ, VASP relaxed 30 defect structures with PBEsol, and then, with r²SCAN, the best at each charge that the defect held. A relaxation stops, often at its first step in the second functional, once it is predicted to gain under 4 meV more in the first or 8 meV in the second, and that gain is counted. One that runs out of steps may have up to 50 meV left. The size correction (after Kumagai and Oba) uses a static permittivity of 25 to 42 by axis.", "The remaining notes are on the crystal's structure and ground state.", "The gap in r²SCAN is typically 20 to 30% too narrow, by our tests."], "caution": "Some of these results are doubtful; see the notes after them.", "structure": {"cell": {"a": 5.531, "c": 13.351}, "sites": [["La", "6a", 0, 0, 0.25], ["Ga", "6b", 0, 0, 0], ["O", "18e", 0.4389, 0, 0.25]], "relaxed_in": "r²SCAN", "starting_structure": "a calculated one from the Materials Project"}, "values": {"host_band_gap_eV": 5.47, "stable_charges": [3, 1, 0, -1, -3], "further_charges_may_be_stable": true, "transition_levels": [{"charges": "+3/+1", "above_valence_band_eV": 0.16, "below_conduction_band_eV": 5.31}, {"charges": "+1/0", "above_valence_band_eV": 1.99, "below_conduction_band_eV": 3.48}, {"charges": "0/-1", "above_valence_band_eV": 2.08, "below_conduction_band_eV": 3.39}, {"charges": "-1/-3", "above_valence_band_eV": 5.22, "below_conduction_band_eV": 0.25}], "formation_energy_with_fermi_level_at_valence_band_top_eV": {"+3": -1.9, "+1": -1.57, "0": 0.42, "-1": 2.5, "-2": 8.04, "-3": 12.93}, "formation_energy_with_fermi_level_in_mid_gap_eV": -0.24, "growth_for_these_energies": {"favours_the_defect": "most", "chemical_potentials_from_elements_at_0_K_eV": {"Ni": -1.46, "Ga": -3.84}, "in_equilibrium_with": ["solid LaNiO₃ from the Materials Project"]}, "unpaired_electrons": {"+3": 0, "+1": 0, "0": 1, "-1": 2, "-3": 0}, "capture_of_a_carrier": {"charge_before": 0, "captures": "electron", "zero_phonon_line_eV": 3.39, "relaxation_energy_eV": 1.02, "mean_phonon_energy_meV": 72, "huang_rhys_factor": null, "classical_barrier_to_nonradiative_capture_eV": null, "emission_peak_if_radiative_eV": 2.37, "emission_width_at_300_K_eV": 0.68}}, "ground_state": {"method": "r²SCAN", "program": "our DFT code", "energy_above_hull_meV_per_atom": 0, "magnetic_order": "none"}, "notes_on_the_results": {"notes": ["Aligned by the mean electrostatic potential, HSE06's valence-band top lies 0.75 eV below r²SCAN's, and its conduction-band bottom 0.28 eV above r²SCAN's, whose gap is 4.44 eV with the supercell's settings. Unless it is said below, a deep level stays put while those edges move, so its depth changes by that edge's shift.", "The formation energies and levels are from single points in our DFT code with r²SCAN, at the same k-point, on the structures that VASP relaxed: the perfect cell's and the defect's at charges of +3, +1, 0, −1, −2 and −3, and also as the trapped hole distorts it. The elements' energies are our DFT code's too, as the chemical potentials are. The structures, the spins, the orbitals that decide which states count and the relaxation that follows a capture are VASP's. So are r²SCAN's own gap and band edges above, and the energy by which the perfect crystal traps a carrier, which therefore compares only roughly with the energies here. Any other structure's energy is VASP's, plus the two codes' difference at the nearest of those charges.", "The level (+3/+1) is where those two charges cross, but the charge +2 may be stable between them, since its electron might trap itself in so polar a crystal, and no distortion that would trap it was calculated. The charge of +1 may not be stable at all, since the state at a charge of +2 may lie lower. The level (−1/−3) takes more than one electron at once (negative U), and there the charge −2 lies 0.33 eV higher.", "At a charge of −1, with two unpaired electrons and 81% of the atoms' spin on one Ni, it has 6 O at 2.03 Å, where Ga had 6 O at 1.98 Å. At a charge of 0, with one unpaired electron and 73% of the atoms' spin on one Ni, it has 6 O at 1.89 to 2.02 Å, where Ga had 6 O at 1.98 Å. At a charge of +1, it has 6 O at 1.90 Å, where Ga had 6 O at 1.98 Å. At a charge of −3, it has 3 O at 1.93 Å, where Ga had 6 O at 1.98 Å (of which 3 O are now 2.85 to 2.92 Å away), and lies 1.1 Å off the site. At a charge of +3, it has 6 O at 1.81 to 1.90 Å, where Ga had 6 O at 1.98 Å, and 2 O atoms have moved 0.6 to 0.7 Å off their sites.", "At a charge of 0 the defect can capture an electron from the conduction-band bottom, which frees 3.39 eV. The atoms then move, by 1.5 amu^½ Å in mass-weighted distance, and give 1.02 eV to phonons, so the emission peaks at 2.37 eV. Of that relaxation, 0.39 eV is the correction for the cell's size, mostly for the ions' polarisation beyond it. The motion and its forces are only those within the cell. By the forces that set off that motion, the phonons' mean energy is 72 meV. That makes the band 0.64 eV wide at half its height in the cold, and 0.68 eV at 300 K. The classical barrier to capture and the Huang–Rhys factor are too sensitive to the small forces that were left on the initial structure to be given. Any error in HSE06's gap passes into these energies. Stiff modes rule the phonons' mean energy, so a Huang–Rhys factor made from it would be a lower bound. This isn't the light of a transition within Ni's own d or f shells, which wasn't calculated. In our tests in GaN, this method's emission peaks were 0.15 to 0.9 eV too low.", "Where Ni has a partly filled d or f shell, its levels are less sure, since r²SCAN misplaces such a shell. Much of the conduction-band bottom lies on La, whose 4f levels r²SCAN misplaces, so the defect's levels are less sure than usual. That near the conduction-band bottom, and at so high a charge, (−1/−3) may not lie in the gap at all, given the error of the correction for the cell's size.", "These further numbers aren't settled. A state at a charge of +2 isn't counted, since some of the charge is in a band. If it is counted, then by r²SCAN's own states, at +3, +2, +1, 0, −1, −2 and −3, the metastable (+3/+2) lies 0.50 eV above the valence-band top. A carrier in a wide orbital is counted from its band edge there, and moves with it from r²SCAN to HSE06. The energy of so spread a hole depends on the cell. At its one k-point, the perfect crystal's highest filled level lies 0.18 eV below the valence-band top.", "O₂ is taken as no richer than at 1000 K and 1 bar, and all else is at 0 K. With the Fermi level less than 1.57 eV above the valence-band top, or less than 2.97 eV below the conduction-band bottom, its energy is below zero, so it would form until it had pushed the Fermi level back.", "The level (+3/+1) lies inside r²SCAN's own valence band, and would leave the gap if it moved with that edge to HSE06's. The level (−1/−3) lies inside r²SCAN's own conduction band, and would leave the gap if it moved with that edge to HSE06's. By this method, the last hole at a charge of +3 is bound hardly more deeply, if at all, than one that traps itself in the perfect crystal, which gains 0.34 eV with its self-interaction avoided. So it may belong or pass to the host, and that charge may not be stable. The charge 0 is stable by only 0.04 eV, which is within this method's error, so it may not be stable at all. No charge more positive than +3 was calculated, though it may reach one, so a level may be missing, and the formation energy too high. Only the nearest neighbours are listed, so longer bonds may be left out. HSE06 often makes so wide a gap too narrow, by a few tenths of an eV or, in the widest, by over 2 eV, so levels may lie further from one edge or both than is given, and one just inside the true gap may be missed. The edges' error also passes into the formation energies of charged states, and of those with a shallow or localised carrier.", "Another form of this crystal is 1 meV per atom lower, so this one may be unstable to a distortion that this supercell can't hold."]}, "run_times": {"this_property": ["Our DFT code, r²SCAN single point, 9 runs: from 5 s (10 atoms, 80 k-points) to 44 s (60 atoms, 1 k-point, spin-polarised, charged cell) on 4 vCPUs, summing to 3.7 min.", "Our DFT code, HSE06 single point with band energies (10 atoms, 50 k-points, bands at 1 k-point): 29 s on 16 vCPUs (AMD EPYC).", "Our DFT code, r²SCAN single point with band energies, 2 runs (10 atoms, 243 k-points): 6 s (bands at 4 k-points) and 6 s (bands at 16 k-points) on 4 vCPUs.", "Our DFT code, r²SCAN DFPT Γ-point phonons, permittivity and Born charges with their ground state (10 atoms, 80 k-points, further k-points of its own for the field's response): 20 s on 16 vCPUs (AMD EPYC).", "pydefect, finite-size charge corrections, 42 runs: 2 to 4 s each on 4 vCPUs, summing to 1.7 min.", "Its runs, timed or not, include those on the perfect crystal, and any on an element, but not those behind its hull of competing phases."]}}